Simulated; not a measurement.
{"formula": "Ag7ZnAl4", "space_group": "C2/m", "property": "optical response and colour of a metal", "method": {"name": "r²SCAN", "program": "dft", "known_error": "In our tests on 21 metals, its reflectance near 633 nm missed the measured one by 4 percentage points in the median, but by 19 to 28 in copper, TiN and AuAl₂, and in an earlier test by 38 in VN."}, "notes": ["The spectrum is that of independent particles, without local fields or spin–orbit coupling. The free electrons' damping isn't calculated, but taken as 0.1 eV. The transitions between bands are smeared by 0.1 eV, and their lifetimes, which would smooth peaks and dips, are left out.", "A reflectance is a flat surface's at normal incidence, and the colour is that of its mirror reflection in daylight. They and ε are means over polarisations. The film is free-standing and has that mean ε, and the sunlight is AM1.5G. The sphere is far smaller than the wavelength, and a value for a range is a mean over photon energy. The dip is the lowest clear local minimum from 390 to 750 nm, and its place is only rough.", "r²SCAN puts the filled d bands of Ag too high, so any transitions from them begin too low, in a true metal by some tenths of an eV.", "The lowest plasmon is taken as the first energy at which ε₁ rises through zero with an ε₂ under 2, or under 5 if that zero is sharp. The strongest peak of energy loss can lie far higher. Over 8 eV ε₁ often grazes zero, so the plasmon can be many eV wide, and another zero could have counted. Its energy hasn't been tested against measurement."], "values": {"unscreened_plasma_energy_of_free_electrons_eV": 7.44, "least_unscreened_plasma_energy_over_polarisations_eV": 6.88, "polarisation_of_plasmon_and_onset": "in the direction in which the crystal conducts best", "lowest_plasmon_eV": 10.23, "interband_onset_eV": null, "reflectance_percent": {"450 nm": 63, "550 nm": 65, "633 nm": 66, "650 nm": 67}, "permittivity_at_633_nm": {"ε1": -11, "ε2": 19}, "dip_in_reflectance": {"wavelength_nm": 460, "reflectance_percent": 63}, "interband_ε2": {"0.5 eV": 39, "0.75 eV": 18, "1 eV": 21, "1.25 eV": 23, "1.5 eV": 22, "2 eV": 18, "3 eV": 13, "5 eV": 2.9}, "plasmonic_quality_−ε1/ε2_at_633_nm": 0.61, "colour_CIELAB": {"L*": 85, "a*": 0, "b*": 2, "C*": 2}, "sunlight_absorbed_by_an_opaque_piece_percent": 27, "daylight_through_a_10_nm_film_percent": 23, "width_of_hyperbolic_range_eV": 0.0, "absorption_of_a_small_sphere_in_water_um2_per_um3": {"400 to 700 nm": 15, "700 to 1350 nm": 3.8}, "mean_interband_ε2_from_800_to_2500_nm": 22}, "structure": {"cell": {"a": 8.469, "b": 4.164, "c": 11.254, "beta": 101.63}, "sites": [["Ag", "2a", 0, 0, 0], ["Ag", "4i", 0.0035, 0, 0.7419], ["Ag", "4i", 0.3322, 0, 0.5815], ["Ag", "4i", 0.3338, 0, 0.8397], ["Zn", "2c", 0, 0, 0.5], ["Al", "4i", 0.3326, 0, 0.3358], ["Al", "4i", 0.3333, 0, 0.0851]], "relaxed_in": "r²SCAN", "starting_structure": "a calculated one from the Alexandria database"}, "ground_state": {"method": "r²SCAN", "program": "dft", "energy_above_hull_meV_per_atom": 31, "magnetic_order": "none"}, "notes_on_the_results": {"notes": ["The free electrons' plasma energy is 7.44 eV (7.8 at 14° from a, 7.6 along b and 6.9 at 25° from c). The plasmon is given for light polarised in the direction in which the crystal conducts best. With the transitions between bands, the lowest plasmon lies at 10.23 eV, where that polarisation's ε₁ rises through zero and ε₂, with the free electrons' part, is 1.8.", "Up to 8 eV, the mean ε₂ of the transitions between bands has a local peak of 24 at 1.3 eV. For light polarised in the direction in which the crystal conducts best, the ε₂ of the transitions between bands is already over 1 at 0.3 eV, the lowest energy that is looked at, so no onset is given. A clear window, in which it stays under 1 just above the plasmon, is looked for only where the plasmon lies under 5 eV.", "At 633 nm, depending on the polarisation, the reflectance runs from 62 to 71%, a contrast of 9 points.", "Between 0.5 and 5 eV, a small sphere of it in water absorbs with its most prominent peak at 4.96 eV, where its cross-section for each volume is 178 μm² per μm³ and ε is −2.9 + 2.3i for the polarisation that absorbs most. The sphere's plasmon needs ε₁ near −3.5 and a small ε₂."]}, "run_times": {"this_property": ["r²SCAN single point with independent-particle optics (12 atoms, 384 k-points, 192-point k-mesh for the optics, 139 bands, k·p interpolation between the k-points): 87 s on 16 vCPUs (AMD EPYC)."]}}